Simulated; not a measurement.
{"formula": "Na6MgBr6Cl2", "space_group": "Fm-3m", "property": "orbital make-up of the electronic states", "method": {"name": "r²SCAN+rVV10, with Löwdin's projections of the states", "program": "our DFT code", "known_error": "In our tests on 61 crystals, our DFT code and VASP agreed within 0.05 eV on a centre and 1 point on a share nine times in ten, but another choice of orbitals often changes a share by 10 to 60% of itself, and typically moves a centre by 0.1 eV, or by 0.3 for an early metal's d and 0.7 for a metal's p."}, "notes": ["Our DFT code projects the states on free atoms' orbitals, made orthogonal by Löwdin's method, and our own script averages over energy, so counts and shares are approximate.", "A shell's centre is the mean energy of the middle 80% of its filled states, over all its element's atoms, and its marks are the means around their 10% and 90% points. Its count includes its share of the bonds, so a formally empty shell has one too.", "Energies are from the valence-band top, and states are counted down to −17 eV. A shell may have gaps between its marks, so its centre is a mean and needn't be a level. Weight in a distant band can pull a mark far out, and the centre too.", "The shares of the highest filled and the lowest empty state are means over any states that are degenerate with them. Those within 0.3 eV can differ, since a flatter band nearby can outweigh that state.", "These states are calculated without spin–orbit coupling, which would split Br 4p.", "The remaining notes are on the crystal's structure and ground state.", "The gap of a halide in r²SCAN+rVV10 is typically 25 to 35% too narrow, by our tests."], "caution": "Some of these results are doubtful; see the notes after them.", "structure": {"cell": {"a": 11.528}, "sites": [["Na", "24d", 0, 0.25, 0.25], ["Mg", "4a", 0, 0, 0], ["Br", "24e", 0.234, 0, 0], ["Cl", "8c", 0.25, 0.25, 0.25]], "relaxed_in": "r²SCAN+rVV10", "starting_structure": "a calculated one, made by putting other elements into a structure from the Materials Project or the Crystallography Open Database and relaxing it with the learned potential PET-OMat"}, "values": {"filled_shells": {"Br 4p": {"electrons_per_atom": 5.7, "centre_eV": -0.92, "lower_mark_eV": -2.0, "upper_mark_eV": -0.2}, "Cl 3p": {"electrons_per_atom": 5.8, "centre_eV": -1.03, "lower_mark_eV": -1.9, "upper_mark_eV": -0.4}}, "shares_within_0.3_eV_of_the_valence_band_top_percent": {"Br 4p": 89, "Cl 3p": 10, "the rest": 1}, "shares_within_0.3_eV_of_the_conduction_band_bottom_percent": {"Br 4p": 5, "the rest": 95}, "shares_of_the_highest_filled_state_percent": {"Br 4p": 82, "Cl 3p": 17, "the rest": 1}, "shares_of_the_lowest_empty_state_percent": {"Br 4p": 3, "the rest": 97}}, "ground_state": {"method": "r²SCAN+rVV10", "program": "our DFT code", "energy_above_hull_meV_per_atom": 21, "magnetic_order": "none"}, "notes_on_the_results": {"notes": ["The rest of the states lies in shells that aren't named, such as most elements' outer s, or in no orbital, as between the atoms. At the conduction-band bottom it is so large that the named shells are a poor description. Most metals' empty p shells aren't projected on, so their neighbours' counts and shares take in part of that weight."]}, "run_times": {"this_property": ["Our DFT code, r²SCAN+rVV10 single point with density of states (15 atoms, 4×4×4 k-mesh, 9×9×9 k-mesh for the density of states): 23 s on 16 vCPUs (Intel Xeon)."]}}